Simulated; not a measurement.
{"formula": "EuZrS3", "space_group": "Pnma", "property": "electronic permittivity and Born charges", "method": {"name": "HSE06 perturbation theory, with the ions held, on the structure from r²SCAN, in its magnetic order", "program": "dft", "known_error": "In our tests of HSE06 on 15 magnetic insulators, beside four in which it gave no value or didn't finish, the electronic permittivity was typically 6% from the measured one, and no crystal's mean error was much over 10%, except in two compounds of Eu, whose values were 20 and 51% too high."}, "notes": ["The indices and the reflectance, at normal incidence, hold well below the gap and above the vibrations, and the polarisability is by Clausius and Mossotti's relation. A single permittivity is a mean over directions, and the single index and the reflectance follow from the mean electronic permittivity. The principal indices are listed lowest first, and the birefringence is their spread.", "Tensors have x along a and y in the plane of a and b, and a Born tensor is that of the atom at its site's listed position, with a row for each direction of the field. An element's sites are numbered in the structure's order.", "The structure's stability wasn't tested in HSE06.", "The remaining notes are on the crystal's structure and ground state.", "r²SCAN can make the volume of a compound of divalent Eu 5% too small.", "r²SCAN puts europium's filled 4f states too high, so the real gap may be much wider than r²SCAN's.", "r²SCAN can choose the wrong magnetic order, or give one to a crystal that really has none."], "caution": "Some of these results are doubtful; see the notes after them.", "values": {"electronic_permittivity": 8.58, "refractive_index": 2.93, "principal_refractive_indices": [2.854, 2.938, 2.993], "birefringence": 0.138, "reflectance_below_the_gap": 0.241, "electronic_polarisability_Å3_per_formula_unit": 19.6, "electronic_permittivity_tensor": [[8.96, 0, 0], [0, 8.63, 0], [0, 0, 8.15]], "born_charges_e": [{"site": "Eu", "mean": 2.28, "tensor": [[2.32, 0, 0.16], [0, 2.16, 0], [0.09, 0, 2.35]]}, {"site": "Zr", "mean": 6.98, "tensor": [[7.35, -0.15, -0.6], [-0.33, 7.08, -0.85], [1.0, 1.25, 6.5]]}, {"site": "S1", "mean": -3.1, "tensor": [[-1.72, 0, -0.36], [0, -5.43, 0], [-0.09, 0, -2.14]]}, {"site": "S2", "mean": -3.08, "tensor": [[-3.98, 0.18, 1.74], [0.17, -1.91, -0.03], [1.68, -0.09, -3.35]]}]}, "structure": {"cell": {"a": 7.153, "b": 9.689, "c": 6.621}, "sites": [["Eu", "4c", 0.0924, 0.25, 0.4674], ["Zr", "4a", 0, 0, 0], ["S", "4c", 0.4733, 0.25, 0.6141], ["S", "8d", 0.192, 0.5571, 0.6837]], "relaxed_in": "r²SCAN", "starting_structure": "a calculated one from the Materials Project"}, "ground_state": {"method": "r²SCAN", "program": "dft", "energy_above_hull_meV_per_atom": 0, "magnetic_order": "antiferromagnetic", "kind_of_order_is_decided_in_this_method": false}, "notes_on_the_results": {"notes": ["Those differ slightly, which adds to the error of any difference between the runs, and can by itself fail a check.", "The field's first k-mesh was too coarse, so HSE06's response is from a finer one.", "Where the gap without exact exchange is narrow or closed, as it is here, HSE06's electronic permittivity can be far off.", "The remaining notes are on the crystal's structure and ground state.", "The magnetic order is undecided, since the lowest states are too close to rank with confidence."]}, "run_times": {"this_property": ["HSE06 single point (20 atoms, 24 k-points, spin-polarised): 59 s on 16 vCPUs (AMD EPYC).", "HSE06 DFPT permittivity and Born charges with their ground state (20 atoms, 24 k-points, spin-polarised): 77 min on 32 vCPUs (Intel Xeon).", "PBEsol+U single point (20 atoms, 24 k-points, spin-polarised): 36 s on 4 vCPUs (Intel Xeon).", "PBEsol+U single point (20 atoms, 90 k-points, spin-polarised): 10 s on 16 vCPUs (AMD EPYC).", "PBEsol+U single point with band energies, 4 runs (20 atoms, 90 k-points, spin-polarised): from 32 s (bands at 7 k-points) to 1.8 min (bands at 57 k-points) on 16 vCPUs (Intel Xeon), summing to 3.9 min.", "HSE06 DFPT permittivity and Born charges with their ground state (20 atoms, 90 k-points, further k-points of its own for the field's response, spin-polarised): 91 min on 32 vCPUs (Intel Xeon).", "Together these used 91 vCPU-hours."]}}